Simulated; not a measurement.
{"formula": "Ag5SbS4", "space_group": "Cmc2_1", "property": "relaxed structure and ground state", "method": {"name": "optB86b-vdW", "program": "VASP 6.6.1", "in_general": "The crystal is relaxed with density functional theory in VASP, a plane-wave PAW code, using optB86b-vdW, a nonlocal van der Waals functional, with spin. DFT starts from a learned potential's guess (PET-MAD or PET-OMat) where that lies near the starting structure, and from the starting structure too where the guess goes far. A few collinear magnetic orders are tried wherever a moment survives, and the relaxation keeps the starting symmetry unless such an order lowers it. All this is at 0 K, for perfectly ordered crystals, without zero-point energy, spin–orbit coupling or a Hubbard U. VASP gives the energies, forces and stresses, and our own optimiser moves the atoms and the cell, with the stress corrected for the finite cutoff."}, "values": {"volume_Å3_per_atom": 20.55, "density_g_per_cm3": 6.38, "formation_energy_eV_per_atom": -0.112, "band_gap_eV": 0.69, "least_direct_gap_eV": 0.7, "magnetic_order": "none"}, "structure": {"cell": {"a": 7.825, "b": 12.313, "c": 8.53}, "sites": [["Ag", "4a", 0, 0.1476, 0], ["Ag", "8b", 0.1897, 0.0632, 0.3188], ["Ag", "8b", 0.1811, 0.3764, 0.1413], ["Sb", "4a", 0, 0.3274, 0.561], ["S", "4a", 0, 0.0349, 0.6261], ["S", "4a", 0, 0.4854, 0.9475], ["S", "8b", 0.2333, 0.2659, 0.3845]], "relaxed_in": "optB86b-vdW", "starting_structure": "a measured one from the Crystallography Open Database", "before_relaxation": {"space_group": "Cmc2_1", "cell": {"a": 7.833, "b": 12.458, "c": 8.527}, "sites": [["Ag", "4a", 0, 0.1451, 0], ["Ag", "8b", 0.1861, 0.0648, 0.3393], ["Ag", "8b", 0.1856, 0.3769, 0.1554], ["Sb", "4a", 0, 0.3309, 0.5687], ["S", "4a", 0, 0.0276, 0.6461], ["S", "4a", 0, 0.4858, 0.964], ["S", "8b", 0.2294, 0.267, 0.4008]]}}, "measured": ["Measured at an unlisted temperature: a = 7.833 Å, b = 12.458 Å and c = 8.527 Å (Leitl et al., Mineralogical Magazine, 2009; COD 9013429). The relaxed volume is 1.2% smaller. In the measured cell, the relaxed fractional coordinates put every atom within 0.13 Å of its measured place."], "notes_on_the_results": {"notes": ["Relaxed Ag₅SbS₄: space group Cmc2_1, 20 atoms in the primitive cell, 20.55 Å³ per atom, 6.38 g/cm³", "Neighbours: Ag1 has 3 S (1 at 2.49 and 2 at 2.54 Å) and 6 Ag (2 at 3.27, 2 at 3.37 and 2 at 3.38 Å) [AgS₃ trigonal plane]. Ag2 has 4 S at 2.52 to 3.03 Å and 5 Ag at 2.93 to 3.37 Å. Ag3 has 4 S at 2.51 to 2.88 Å and 3 Ag (1 at 2.83, 1 at 2.93 and 1 at 3.02 Å) [AgS₄, with angles of 88 to 155°; 1 more S at 3.42 Å]. Sb has 3 S (2 at 2.48 and 1 at 2.50 Å) [SbS₃ trigonal pyramid]. S1 has 7 Ag at 2.49 to 3.03 Å. S2 and S3 have 1 Sb at 2.48 to 2.50 Å and 4 Ag at 2.51 to 2.88 Å. The shortest Ag–Sb distance is 3.54 Å.", "Formation energy: −0.112 eV per atom, from fcc Ag (space group Fm-3m), rhombohedral Sb (space group R-3m) and orthorhombic S₈ (space group Fddd).", "Magnetism: no moments survive from a start with parallel spins.", "Band gap (optB86b-vdW): 0.69 eV, indirect, from a point near k = (0, 1, 0.4) to Γ. The least direct gap is 0.70 eV, at Γ. Here k is in the reciprocal axes of the conventional cell."]}, "run_times": {"this_calculation": ["VASP, optB86b-vdW single point, 3 runs (20 atoms): from 1.9 min (16 k-points, spin-polarised, light settings) to 3.4 min (64 k-points) on 32 vCPUs (Intel Xeon), summing to 7.9 min.", "The learned potential PET-OMat, finite-difference Hessian to precondition DFT's relaxation (20 atoms): 10 s on 4 vCPUs (Intel Xeon).", "VASP, optB86b-vdW relaxation (20 atoms, 36 k-points, 5 steps): 9.8 min on 32 vCPUs (Intel Xeon).", "VASP, optB86b-vdW single point with band energies (20 atoms, 48 k-points, bands at 89 k-points): 12 min on 32 vCPUs (Intel Xeon).", "Together these used 16 vCPU-hours."]}}